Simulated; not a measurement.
{"film": "amorphous Ga₂O₃", "defect": "an oxygen vacancy", "method": "Plane-wave PAW DFT in VASP 6.6.1, with the potentials In_d, Ga_d_GW, Zn, O and H, at 450 eV, in a periodic amorphous cell of about 72 metal atoms, made self-consistent at the one k-point (¼, ¼, ¼). Each run begins with a rough one in PBEsol, which in a charged cell gives a BRMIX warning, as it starts from neutral atoms. Every run is a single point at a structure that r²SCAN relaxed in our DFT code, in a cell that a learned potential had quenched. A defect's structure is a minimum from a search about one site. It needn't be the lowest there, nor its charge the stable one. The cell has one defect for about 100 O, and a uniform background cancels any charge. Its O are matched to the perfect film's by the least movement, which also names any vacant site, and a distance from the defect is from the nearest of that site and its H. r²SCAN and LAK are meta-GGAs, and HSE06 is a screened hybrid. A quadrupole coupling, as NMR sees it, is C_Q = eQV_zz/h, where V_zz is the largest principal value in size of the electric field gradient at the nucleus, with the atoms at rest and no spin. η is that tensor's asymmetry, from 0 to 1, and near 1 the sign of C_Q means little. Q is 2.85783 for ²H, −25.58 for ¹⁷O, 772 for ¹¹⁵In, 107 for ⁷¹Ga and 122 for ⁶⁷Zn, in mb (Pyykkö, Mol. Phys. 116, 1328, 2018), the last good to 8%. The cores are frozen, so their polarisation is left out. The atoms described are any H, any hydroxyl's O, the nearest metal to any H on metal and, where electrons are trapped, the nearby metal or pair of metals whose spheres gain most s electrons in r²SCAN. Beside an H, those must also match the metals that hold the electrons in our DFT code. If that leaves no O or no metal, the most changed one is added, which is that within 4 Å whose 1s level the defect moves most, up or down. In, Ga and Zn count as bonded to O within 2.65, 2.35 and 2.5 Å, and to H within 2.45, 2.2 and 2.25, and H to O within 1.3.", "film's_making": "The film is modelled by 8 cubic, periodic and stoichiometric cells of 180 atoms, with no surface and no hydrogen of their own. A learned potential cooled each from a melt, at 10 K/ps from 1,900 to 700 K, at no pressure. r²SCAN relaxed the cells to zero pressure, though a cube keeps a shear stress of about 1 GPa, and aged them: it put a vacancy (neutral, and +2) or a proton at each O, or a hydride beside each metal atom, relaxed, undid that and relaxed again, and kept any form that was over 0.04 eV lower with no O–O or metal–metal bond. A wider search can still find lower ones. A sputtered or ALD film isn't made so, and its structure may differ.", "known_errors": "Against PySCF's r²SCAN with all electrons in 11 small molecules, the gradients at In, Ga and Zn were on average 10 to 12% too small with the usual potentials, and 2 to 4% with semicore ones, which free the next s and p shells. With either they were about 4% too small at O, and 3% too large at H. In four cells of amorphous InGaZnO₄, semicore potentials raised In's by 10%, Ga's by 9% and Zn's by 4%. No value here is corrected for that. In five defects' cells with the usual potentials, a cutoff of 600 eV or four k-points moved an element's in r²SCAN by under 1% on average. No larger cell was tried, and no second code has repeated a film.", "lab_check": "Against seven measured couplings of Zn, Ga and O in crystalline oxides and hydroxides, r²SCAN's median miss was 20%, which misses our bar of 15%, LAK's 20% and HSE06's 18%. r²SCAN's were 20 to 26% too small at three Ga, 43% at the one Zn, and up to 17% too large at three O. With semicore potentials, which we tried afterwards, its median miss was 18%. We found none at In or H, or in a film.", "series": "Quadrupole couplings: oxygen vacancies in amorphous Ga₂O₃", "cell": {"name": "cell 2, site 148", "atoms_with_no_defect": "Ga72 O108", "side_Å": 12.88, "film's_density_g/cm³": 5.26}, "charge": "0", "metals_about_the_vacant_site_in_the_perfect_film": "Ga3", "atoms_within_4_Å_of_the_defect_or_described_below,_by_their_numbers_in_this_cell,_xyz_in_Å": "the vacant site: 0.00 0.00 0.00; Ga 19: -0.33 1.29 0.15; Ga 20: 1.44 0.16 -1.05; O 131: -1.74 0.08 0.73; Ga 39: -0.51 -1.14 1.47; O 148: 1.25 -1.67 1.66; O 157: 1.39 -1.90 -1.32; O 143: -1.19 2.34 -1.05; O 124: 0.00 2.51 1.62; O 93: 0.49 -0.07 -3.02; O 150: 1.52 1.90 -1.89; O 73: -0.53 -0.13 3.03; O 113: -1.20 -2.74 0.73; O 109: 3.13 -0.09 -0.22; Ga 14: 0.08 -1.87 -2.62; Ga 0: 0.55 1.43 3.05; Ga 24: 2.98 -0.64 1.57; O 95: 2.19 0.87 2.53; O 144: -1.68 -2.22 -2.29; Ga 58: -3.18 0.87 1.76; Ga 2: -2.39 -2.91 -0.73; Ga 35: -3.04 2.25 -0.69", "about_this_form": ["The film doesn't go back once this defect is undone, so its changes include a lasting rearrangement."], "nuclei": [{"nucleus": "¹⁷O of atom 143", "is": "the most changed O within 4 Å", "neighbours_(and_how_many_O_each_metal_has)": "Ga at 1.81 Å (3 O), Ga at 1.89 Å (4 O), Ga at 1.97 Å (6 O)", "from_the_defect_Å": 2.83, "in_the_perfect_film": "Ga at 1.94 Å (5 O), Ga at 1.97 Å (4 O), Ga at 2.03 Å (6 O), Ga at 2.06 Å (5 O)", "moved_from_there_Å": 0.62, "in_the_perfect_film_in_r²SCAN": {"C_Q_MHz": -1.97, "η": 0.81}, "C_Q_MHz": {"r²SCAN": 4.69, "LAK": 4.42, "HSE06": 4.86}, "η": {"r²SCAN": 0.36, "LAK": 0.35, "HSE06": 0.36}}, {"nucleus": "⁷¹Ga of atom 19", "is": "a metal with a share of the trapped electrons", "neighbours": "O at 1.81, 1.93 and 1.95 Å; nearest metal Ga at 2.42 Å", "from_the_defect_Å": 1.34, "in_the_perfect_film": "O at 1.83, 1.86, 1.94, 1.99 and 2.02 Å; nearest metal Ga at 2.80 Å", "moved_from_there_Å": 0.55, "s_electrons_gained_in_r²SCAN": 0.14, "in_the_perfect_film_in_r²SCAN": {"C_Q_MHz": -16.5, "η": 0.37}, "C_Q_MHz": {"r²SCAN": -26.6, "LAK": -27.9, "HSE06": -27.5}, "η": {"r²SCAN": 0.34, "LAK": 0.33, "HSE06": 0.33}}, {"nucleus": "⁷¹Ga of atom 20", "is": "a metal with a share of the trapped electrons", "neighbours": "O at 1.90, 1.93, 2.08 and 2.19 Å; nearest metal Ga at 2.42 Å", "from_the_defect_Å": 1.79, "in_the_perfect_film": "O at 1.87, 1.90, 1.91, 2.00 and 2.01 Å; nearest metal Ga at 2.77 Å", "moved_from_there_Å": 0.18, "s_electrons_gained_in_r²SCAN": 0.09, "in_the_perfect_film_in_r²SCAN": {"C_Q_MHz": 20.0, "η": 0.23}, "C_Q_MHz": {"r²SCAN": -15.6, "LAK": -16.3, "HSE06": -16.1}, "η": {"r²SCAN": 0.93, "LAK": 0.91, "HSE06": 0.93}}], "other_atoms_within_4_Å": {"columns": "the atom (and its neighbours), its distance from the defect in Å, C_Q in MHz in the perfect film in r²SCAN, the same here in r²SCAN, LAK and HSE06, and η here in r²SCAN", "rows": ["O 131 (Ga3) 1.89 5.65 4.58 4.28 4.69 0.70", "Ga 39 (4 O, was 5 O) 1.93 -21.3 40.2 40.2 41.2 0.29", "O 148 (Ga3) 2.67 5.79 6.23 5.80 6.41 0.37", "O 157 (Ga3) 2.70 4.81 5.11 4.83 5.20 0.69", "O 124 (Ga3) 2.98 5.90 6.12 5.68 6.35 0.42", "O 93 (Ga4) 3.06 2.99 3.25 2.94 3.44 0.26", "O 150 (Ga3) 3.08 5.65 5.14 4.82 5.37 0.23", "O 73 (Ga3) 3.08 3.36 5.89 5.53 6.04 0.27", "O 113 (Ga3) 3.08 6.47 6.52 6.09 6.71 0.31", "O 109 (Ga3) 3.14 5.96 5.44 5.07 5.66 0.16", "Ga 14 (4 O) 3.22 24.1 16.7 16.8 17.4 0.58", "Ga 0 (4 O, was 5 O) 3.41 12.3 -20.1 -20.2 -20.8 0.94", "Ga 24 (5 O) 3.43 -15.4 -15.4 -15.5 -16.0 0.18", "O 95 (Ga3) 3.46 5.81 6.14 5.72 6.34 0.26", "O 144 (Ga3) 3.60 5.92 5.93 5.50 6.15 0.28", "Ga 58 (4 O) 3.73 -11.5 -18.5 -18.2 -19.2 0.56", "Ga 2 (4 O) 3.84 5.4 -9.0 -8.9 -9.1 0.75", "Ga 35 (4 O) 3.85 35.0 -22.0 -21.9 -23.0 0.99"]}, "run_times": ["r²SCAN ground state, with core levels and field gradients, in VASP, 2 runs (179 to 180 atoms): 501 to 594 s each on 16 vCPUs (AMD EPYC, Intel Xeon).", "LAK ground state, with core levels and field gradients, in VASP (179 atoms): 611 s on 16 vCPUs (Intel Xeon).", "HSE06 ground state, with core levels and field gradients, in VASP (179 atoms): 2,894 s on 16 vCPUs (Intel Xeon)."]}